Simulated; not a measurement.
{"material": "amorphous Si₆₁Al₃₉ oxynitride with 42% N", "nominal_atomic_percent": {"Al": 15.65, "N": 25.14, "O": 34.72, "Si": 24.48}, "how_its_cells_were_made": "The learned potential PET-MAD-S 1.6 cooled 6 melts of about 100 atoms (starting temperature 3900 to 4200 K) at 85 to 93 K/ps, with its pressure corrected to DFT's, to 45% of their starting temperature, and then to 300 K in a few ps. VASP, in r²SCAN+rVV10 without spin, then relaxed each glass's atoms and volume at 0 K. Springs kept the hot anions from pairing. So fast a quench leaves more disorder than a real glass has, and the composition may really crystallise or unmix.", "cell": "Number 3 of 6. One cell's values scatter about the glass's.", "atoms_in_the_cell": {"Al": 16, "N": 24, "O": 34, "Si": 23}, "structure": {"method": "A learned potential's quench, last relaxed in r²SCAN+rVV10 by our DFT code.", "cubic_cell_side_angstrom": 10.5, "positions_angstrom": {"Al": [[6.81, 5.08, 6.44], [8.08, 5.86, 2.03], [10.04, 6.92, 6.68], [8.6, 2.87, 0.57], [9.09, 10.28, 4.8], [0.41, 9.07, 2.69], [9.68, 4.43, 8.83], [2.66, 2.27, 7.96], [4.23, 4.0, 0.87], [5.37, 0.09, 4.05], [1.59, 8.52, 4.97], [2.63, 7.69, 0.05], [5.4, 6.77, 0.93], [7.29, 8.28, 5.62], [2.88, 6.88, 2.94], [5.56, 6.79, 8.05]], "N": [[8.81, 6.68, 0.38], [10.09, 2.91, 7.86], [0.49, 5.45, 9.49], [5.56, 5.09, 0.31], [2.46, 4.26, 0.67], [5.86, 0.04, 10.11], [2.78, 9.57, 5.89], [0.76, 2.71, 2.56], [5.93, 9.99, 2.44], [6.19, 5.1, 8.14], [7.94, 9.37, 1.11], [2.0, 5.24, 3.23], [4.18, 7.2, 6.9], [8.01, 3.66, 5.99], [8.14, 9.84, 6.5], [3.21, 9.37, 10.07], [6.69, 7.12, 2.21], [0.36, 3.83, 5.17], [5.63, 9.46, 5.61], [0.68, 6.7, 5.17], [7.39, 1.7, 1.31], [9.24, 1.62, 4.49], [10.19, 2.14, 0.05], [1.5, 1.02, 8.69]], "O": [[8.14, 4.0, 9.68], [1.36, 1.26, 4.82], [3.87, 1.39, 9.14], [3.86, 0.84, 4.11], [6.81, 3.08, 3.72], [8.84, 7.36, 5.41], [2.95, 6.37, 9.46], [9.42, 0.32, 8.66], [0.13, 0.08, 1.93], [9.56, 5.31, 7.21], [7.84, 9.12, 4.0], [1.95, 8.38, 3.2], [4.83, 9.47, 7.95], [6.22, 1.17, 7.65], [8.86, 5.56, 3.59], [3.86, 7.03, 4.34], [6.72, 1.14, 5.12], [3.72, 7.15, 1.42], [5.43, 5.17, 5.4], [5.88, 2.81, 9.65], [5.01, 2.93, 1.94], [3.32, 1.78, 6.48], [2.79, 5.09, 5.82], [0.97, 7.58, 0.66], [7.75, 4.11, 1.65], [10.24, 8.4, 7.55], [9.81, 7.73, 2.79], [5.5, 7.75, 9.78], [2.6, 3.9, 8.48], [0.1, 9.44, 4.53], [2.18, 1.11, 0.78], [6.88, 7.04, 6.78], [10.49, 5.1, 1.5], [8.13, 8.62, 8.99]], "Si": [[9.07, 9.45, 7.92], [5.53, 1.36, 9.11], [9.7, 6.81, 4.11], [4.2, 8.85, 6.51], [9.66, 3.76, 6.44], [2.58, 0.45, 9.86], [0.68, 1.48, 1.33], [2.14, 4.97, 9.58], [2.83, 0.76, 5.34], [6.44, 4.36, 9.56], [0.32, 2.34, 4.21], [6.59, 0.16, 6.46], [7.77, 2.47, 4.83], [6.75, 0.17, 1.09], [1.35, 4.28, 2.0], [8.27, 8.19, 0.02], [7.1, 8.73, 2.54], [4.11, 6.06, 5.62], [10.48, 6.3, 0.37], [1.5, 5.13, 4.86], [4.83, 9.26, 9.56], [6.61, 2.96, 2.15], [10.43, 1.6, 8.9]]}}, "density": {"method": "The volume that VASP's r²SCAN+rVV10 gave after the learned potential's quench.", "known_error": "It was 4% from the measured density (root mean square) in 45 oxide glasses and dense films.", "g_per_cm3": 2.81}, "thermal_conductivity": {"method": "Calculated by the harmonic theory of Allen and Feldman, in r²SCAN+rVV10 without spin, by our plane-wave PAW DFT code. That relaxed the cell's atoms again at its volume, to 0.003 eV/Å, and found its force constants by perturbation theory, at 500 eV and Γ. They were interpolated to 4×4×4 wavevectors, with the long-ranged forces of the Born charges. A mode's diffusivity sums its couplings to the others by the heat flux, and we gave that sum's delta function a Gaussian's standard deviation of 1.7 meV, which is four spacings of the lower half of the modes. The modes have Bose–Einstein statistics, and the structure is frozen at every temperature. Anharmonicity, the long free paths of sound waves, any electrons' heat and a film's interfaces are left out.", "known_error": "It usually reads low, and it failed its check on films. For about 55 bulk oxide glasses at room temperature, it gave a median 0.8 of the measured value, and 0.65 to 1.1 for eight in ten. About a quarter of those were measured as diffusivities, which we multiplied by our own heat capacities. For 19 oxide and nitride films the median was 0.8 too, but that range was 0.5 to 1.6, and it predicted the changes between one laboratory's films no better than assuming none. In–Zn and In–Ga–Zn oxides read 0.45 to 0.75, and no oxide of Hf or Zr could be checked. Other temperatures are nearly unchecked, and the cold values can be much lower still, as Si₃N₄'s was at 100 K.", "at_300_k_w_per_m_k": 1.16, "along_x_y_and_z_at_300_k_w_per_m_k": [1.1, 1.25, 1.12], "by_temperature_w_per_m_k": {"100 K": 0.464, "150 K": 0.719, "200 K": 0.91, "250 K": 1.05, "300 K": 1.16, "400 K": 1.3, "500 K": 1.39, "600 K": 1.45}}, "dielectric_response": {"method": "Perturbation theory in r²SCAN+rVV10 by our DFT code, on a shifted 2×2×2 mesh, with the ions' part from the harmonic modes at Γ. One soft mode can dominate that part in a cell.", "known_error": "These weren't themselves checked against measurements. In 356 oxide cells both constants were a median 2% above those of a method in VASP, whose static constant erred by about 25% against measured oxides. That one was 1.6 to 1.8 times too high for five of nine films with much La or Zr, and only 0.4 to 0.6 of the four highest measured constants, those of Nb₂O₅, SrTa₂O₆, LaLuO₃ and a bismuth borate.", "electronic_dielectric_constant": 3.08, "static_dielectric_constant": 6.91, "mean_born_charges_e": {"Al": 2.73, "N": -2.18, "O": -1.88, "Si": 3.16}}, "run_times": ["r²SCAN+rVV10 relaxation, perturbation theory with a field and Allen–Feldman sums in our DFT code (97 atoms): 326 s on 16 vCPUs (AMD EPYC)."]}